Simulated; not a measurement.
{"formula": "KVMoF6", "space_group": "P312", "property": "band gap", "method": {"name": "HSE06, without phonons or spin–orbit coupling", "program": "dft", "known_error": "In our tests on 44 magnetic insulators of 3d metals, HSE06 missed the measured gap, mostly an edge of absorption, by 0.7 eV on average, and was usually too wide."}, "notes": ["The least direct gap is taken within one spin.", "Excitations within a partly filled d shell can absorb light far below this gap.", "An atomic sphere holds only a third to three quarters of a 4d or 5d ion's spin.", "The remaining notes are on the crystal's structure and ground state.", "The gap in r²SCAN+U may be too narrow, but a U on Mo or W can also open a gap in a crystal that is really a metal.", "r²SCAN+U can choose the wrong magnetic order, or give one to a crystal that really has none."], "caution": "The crystal's structure or ground state is in some doubt; see the notes after the results.", "values": {"band_gap_eV": 3.52, "gap_type": "indirect, but nearly direct", "valence_top_at": "A", "conduction_bottom_at": "Γ", "least_direct_gap_eV": 3.53, "least_direct_gap_at": "Γ", "sizes_of_the_largest_moments_within_atomic_spheres_μB": {"V": 2.28, "Mo": 1.76}}, "structure": {"cell": {"a": 5.499, "c": 5.717}, "sites": [["K", "1a", 0, 0, 0], ["V", "1d", "1/3", "2/3", 0.5], ["Mo", "1f", "2/3", "1/3", 0.5], ["F", "6l", 0.3608, 0.0027, 0.3064]], "relaxed_in": "r²SCAN+U (U = 1 eV on V and 2.7 eV on Mo)", "starting_structure": "a calculated one from the Alexandria database"}, "ground_state": {"method": "r²SCAN+U", "program": "dft", "energy_above_hull_meV_per_atom": 45, "band_gap_eV": 2.84, "magnetic_order": "ferrimagnetic"}, "notes_on_the_results": {"notes": ["Both edges belong to the spin of the positive moments.", "The remaining notes are on the crystal's structure and ground state.", "The lowest calculated mixture of competing phases rests on the fitted energy of Mo, with which that metal's compounds are usually off by 0.1 eV for each of its atoms, and seldom by over 0.3. Alloys and other metal-rich compounds of Mo are left out in r²SCAN+U, and one of them might lower the mixture."]}, "run_times": {"this_property": ["HSE06 single point (9 atoms, 4×4×4 k-mesh, spin-polarised): 27 s on 16 vCPUs (Intel Xeon)."]}}